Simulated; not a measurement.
{"formula": "Fr2Bi2O5", "space_group": "P1", "property": "relaxed structure and formation energy", "method": {"name": "r²SCAN", "program": "dft", "known_error": "On oxides and halides in our tests, it missed measured formation enthalpies by 0.07 eV per atom and volumes by 1% on average."}, "notes": ["The values with spin–orbit coupling rest on a further run, with no atom moved. All the others leave it out. In our tests on four compounds of Pb, formation energies lay 0.12 eV per atom below measured enthalpies on average without the coupling, and 0.03 below with it.", "The hull is built from a list of measured and predicted phases of these elements, in the same method. Most of those were relaxed by a learned potential and then loosely by DFT, which in a few left the potential's cell as it was.", "A label such as Fr1 counts that element's sites, in the structure's order.", "The formation energy is relative to bcc Fr (a calculated form, as the solid has never been made), rhombohedral Bi and O₂ molecules.", "Our list of phases has no other structure of this formula, so none was compared.", "Nearly all the compounds of Fr from which the hull is built are copies of like elements' compounds, so a missing competing phase is likelier than usual.", "Francium has no stable isotope, so this crystal is radioactive.", "The gap in r²SCAN is typically 20 to 30% too narrow, by our tests."], "structure": {"cell": {"a": 5.909, "b": 6.651, "c": 6.955, "alpha": 65.49, "beta": 69.51, "gamma": 62.05}, "sites": [["Fr", "1a", 0, 0, 0], ["Fr", "1a", 0.2302, 0.281, 0.2864], ["Bi", "1a", 0.42, 0.5265, 0.6177], ["Bi", "1a", 0.7677, 0.7611, 0.6956], ["O", "1a", 0.0557, 0.4827, 0.8569], ["O", "1a", 0.0972, 0.8522, 0.5037], ["O", "1a", 0.5041, 0.5719, 0.8647], ["O", "1a", 0.5524, 0.0525, 0.7907], ["O", "1a", 0.6929, 0.7449, 0.4373]], "relaxed_in": "r²SCAN", "before_relaxation": {"source": "a guess, made by putting other elements into another crystal's structure, with its cell estimated from like compounds, by learned potentials and a fit to DFT's volumes", "space_group": "P1", "cell": {"a": 6.026, "b": 6.404, "c": 6.89, "alpha": 68.65, "beta": 68.22, "gamma": 62.12}, "sites": [["Fr", "1a", 0, 0, 0], ["Fr", "1a", 0.2474, 0.2734, 0.2568], ["Bi", "1a", 0.4305, 0.5129, 0.6039], ["Bi", "1a", 0.7711, 0.7659, 0.6896], ["O", "1a", 0.0533, 0.4864, 0.8467], ["O", "1a", 0.1045, 0.8552, 0.4965], ["O", "1a", 0.5031, 0.575, 0.8569], ["O", "1a", 0.5509, 0.0645, 0.8154], ["O", "1a", 0.7003, 0.7476, 0.4244]]}}, "values": {"formation_energy_eV_per_atom": -1.284, "energy_above_hull_meV_per_atom": 5, "band_gap_eV": 2.27, "gap_is_direct": false, "least_direct_gap_eV": 2.42, "density_g_per_cm3": 7.27, "volume_Å3_per_atom": 23.95, "magnetic_order": "none", "formation_energy_with_spin_orbit_eV_per_atom": -1.195, "band_gap_with_spin_orbit_eV": 2.25, "least_direct_gap_with_spin_orbit_eV": 2.36, "dimensions_of_bonding": 3, "is_polar": true, "nearest_neighbours_Å": {"Bi–O": 1.99, "Fr–O": 2.95}, "neighbours": {"Fr1": "9 O at 3.09 to 3.81 Å", "Fr2": "7 O at 2.95 to 3.97 Å and 1 Bi at 3.98 Å [2 more O at 4.30 to 4.34 Å]", "Bi1": "5 O (4 at 2.11 to 2.36 and 1 at 2.68 Å)", "Bi2": "5 O at 1.99 to 2.17 Å [BiO₅ trigonal bipyramid]", "O1": "2 Bi at 2.06 and 2.27 Å (101° apart) and 3 Fr (1 at 3.05, 1 at 3.09 and 1 at 3.81 Å)", "O2": "2 Bi at 2.13 and 2.17 Å (102° apart) and 3 Fr (1 at 2.95, 1 at 3.40 and 1 at 3.76 Å)", "O3": "2 Bi at 2.11 and 2.17 Å (104° apart) and 3 Fr (1 at 3.14, 1 at 3.19 and 1 at 3.53 Å)", "O4": "2 Bi at 1.99 and 2.68 Å (138° apart) and 4 Fr (2 at 3.20 to 3.26 and 2 at 3.85 to 3.97 Å)", "O5": "2 Bi at 2.05 and 2.36 Å (100° apart) and 3 Fr (1 at 3.19, 1 at 3.33 and 1 at 3.45 Å)"}, "shortest_distances_of_other_pairs_Å": {"Bi–Bi": 3.34, "Fr–Bi": 3.97}, "lowest_mixture_of_other_formulas": [{"formula": "FrBiO3", "space_group": "R-3", "share_of_atoms": 0.417, "formation_energy_eV_per_atom": -1.192, "structure_is_by_analogy": true}, {"formula": "Fr2Bi4O7", "space_group": "C2/c", "share_of_atoms": 0.361, "formation_energy_eV_per_atom": -1.379, "structure_is_by_analogy": true}, {"formula": "Fr3BiO4", "space_group": "P-1", "share_of_atoms": 0.222, "formation_energy_eV_per_atom": -1.322, "structure_is_by_analogy": true}], "energy_above_that_mixture_meV_per_atom": 5}, "notes_on_the_results": {"notes": ["DFT reaches this structure both by itself and after a learned potential has taken the relaxation's first steps. No distortion of lower symmetry was looked for, except any that an order of spins or orbitals brings, so the crystal may be unstable against one.", "Through its 5 O, each Bi shares edges with 2 Bi, and a corner with 1 Bi (Bi–O–Bi 138°). That count leaves out Fr.", "No moments survive from a start with parallel spins.", "The band gap is indirect, from a point near k = (0.36, 0.59, 0.48) to Γ. The least direct gap lies at a point near k = (0.19, 0.34, 0.07). Here k is in the reciprocal axes of the conventional cell."]}, "run_times": {"relaxation_and_ground_state": ["The learned potential PET-MAD, first guess at the structure, which DFT may not use (9 atoms): 12 s on 4 vCPUs (AMD EPYC).", "r²SCAN single point, 3 runs (9 atoms): from 23 s (36 k-points) to 2.0 min (48 k-points, spin-polarised) on 4 vCPUs (Intel Xeon), summing to 4.4 min.", "r²SCAN single point (9 atoms, 210 k-points): 31 s on 16 vCPUs (Intel Xeon).", "r²SCAN relaxation (9 atoms, 48 k-points, 12 steps): 74 s on 16 vCPUs (Intel Xeon).", "r²SCAN relaxation (9 atoms, 36 k-points, 8 steps): 2.7 min on 4 vCPUs (Intel Xeon).", "r²SCAN single point with band energies (9 atoms, 48 k-points, bands at 197 k-points): 11 s on 16 vCPUs (AMD EPYC).", "r²SCAN single point with band energies, 2 runs (9 atoms, 48 k-points): 42 s (bands at 15 k-points) and 64 s (bands at 37 k-points) on 4 vCPUs (Intel Xeon).", "r²SCAN+SOC single point with band energies (9 atoms, 36 k-points, bands at 15 k-points): 59 s on 16 vCPUs (Intel Xeon).", "Together these used 83 vCPU-minutes."]}}